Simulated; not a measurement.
{"formula": "ScTi5In2", "space_group": "Amm2", "property": "Bader charges", "method": {"name": "r²SCAN, with Bader's analysis of the density", "program": "our DFT code", "known_error": "In our tests on over 100 crystals, our DFT code's and VASP's mean charges of an element differed by 0.01 e in the median, and by about 0.3 e at most, in perchlorates, where our DFT code's match a calculation with all the electrons."}, "notes": ["Sites are numbered by element in the order of the structure's list, and are given only where an element's atoms differ by 0.05 e or more.", "A Bader charge is not an oxidation state: in a salt it's usually smaller, and in an alloy it also counts how the atoms share the space.", "Our own script averages the atoms' charges, and gives any maximum of the density on a bond between two like atoms of a non-metal or metalloid to those atoms.", "Electrons between the atoms, as in an electride, count as an atom's unless the density has a maximum there.", "The remaining notes are on the crystal's structure and ground state.", "r²SCAN can give a metal moments that are too large, or that the real one lacks, and can choose the wrong order."], "values": {"mean_charges_e": {"Sc": 1.26, "Ti": 0.46, "In": -1.78}, "charges_of_unlike_sites_e": {"Ti1": 0.66, "Ti2": 0.4, "Ti3": 0.42}, "mean_basin_volumes_Å3": {"Sc": 12.6, "Ti": 16.5, "In": 30.3}}, "structure": {"cell": {"a": 4.876, "b": 5.913, "c": 10.791}, "sites": [["Sc", "2a", 0, 0, 0], ["Ti", "2b", 0.5, 0, 0.3562], ["Ti", "4d", 0, 0.237, 0.2518], ["Ti", "4e", 0.5, 0.2594, 0.611], ["In", "2a", 0, 0, 0.5122], ["In", "2b", 0.5, 0, 0.8462]], "relaxed_in": "r²SCAN", "starting_structure": "a calculated one from the Open Quantum Materials Database"}, "ground_state": {"method": "r²SCAN", "program": "our DFT code", "energy_above_hull_meV_per_atom": 39, "magnetic_order": "ferromagnetic"}, "notes_on_the_results": {"notes": ["The remaining notes are on the crystal's structure and ground state.", "The search of magnetic orders also led to another form, with space group Pm and 19.34 Å³ per atom, which is 8 meV per atom lower, and which the energy above the hull doesn't count."]}, "run_times": {"this_property": ["Our DFT code, r²SCAN single point with Bader charges (8 atoms, 576 k-points, spin-polarised): 45 s on 16 vCPUs (AMD EPYC)."]}}